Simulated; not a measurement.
{"film": "amorphous Sn–Zn oxide (Sn:Zn = 1:2)", "defect": "an oxygen vacancy", "series": "Oxygen vacancies in amorphous Sn–Zn oxide (Sn:Zn = 1:2), from site to site", "method": "Plane-wave PAW DFT in our DFT code, at the one k-point (¼, ¼, ¼) and at the film's own fixed lattice. r²SCAN found the structures, with the middle of a smooth cutoff at 330 eV in the searches and then at 540 eV. HSE06, DD-PBE0 and HISS are single points at those structures, at 510 eV. DD-PBE0 has 1/ε∞ = 0.269 of exact exchange, by the film's calculated ε∞, and HISS is a double range-separated hybrid. An even number of electrons was relaxed without spin, and then tested for a lower magnetic state in r²SCAN, but in the hybrids only at saddles with a narrow gap. \"HSE06, relaxed\" is no single point, but has each structure converged again in HSE06. At each charge DFT relaxed starting structures about the site, and for a full shell that stayed there a learned potential proposed more. The lowest form at the site was taken, which needn't be the lowest in the cell. Where hops were searched, it then settled, step by step, into any lower minimum that it reaches with its electrons kept, either over less than 0.2 eV or, if that minimum is no hop away, by a way no higher than its lowest hop. Values are for the settled form unless they say otherwise. A vacancy lies at that O site of the perfect film which is left over when all O are matched to those by the least movement, so it can move while trapped electrons stay on some of the same metals. An ionised one often settles at another site, and its main level then includes that move. Annealing, which wasn't done, would let an ionised one find lower sites and the glass close up further about it, and so raise its levels. Where no other start held two electrons, some moved metals or an O by 1 to 3 Å to make room for them, and how fast such a form arises is unknown. A formation energy has the Fermi level at the conduction edge, counts O from ½O₂ and H from ½H₂ at rest, and has Kumagai and Oba's correction for a charge's images. A level (q/q′) is the Fermi level at which those charges tie. Levels are counted from the same method's conduction edge in the perfect cell, with its atoms at rest, so a negative one is in the gap and a positive one in the band. That edge is at Γ, from a 2×2×2 mesh. Electrons that spread over more than a quarter of the atoms are the band's, and give no value. Atoms' shares and charges, lengths and harmonic wavenumbers are r²SCAN's. A free energy adds the ideal gas and three modes for each atom that comes or goes, and no other change in the film's vibrations or edges. To see whether the glass itself had relaxed, each full shell's form was undone, with any missing O put back in the best of up to 25 holes. A form one hop away wasn't, and may include such a gain. It's the end of one of the lowest few hops, and others may end lower. A metal counts as bonded to O and to H within 2.6 and 2.35 Å for Sn and 2.5 and 2.25 Å for Zn. A bond to O is broken or made if it passes that by 0.15 Å on both sides. Coordinates are in Å from the O, the vacant site, the H or the middle of two H.", "film's_making": "The film is modelled by 6 cubic and periodic cells of 154 atoms, with no surface and no hydrogen of their own. They're fully oxidised (Sn at +4, Zn at +2), so no cation dopes them, and they have no carriers. A learned potential cooled each from a melt, at 30 K/ps from 1,900 to 700 K, at no pressure. Its cations began mixed at random, and cells so small can't show whether they would separate. 1 more of this film's cells was dropped for beginning to crystallise. r²SCAN relaxed the cells to zero pressure, though a cube keeps a shear stress, mostly of 1 to 2 GPa, and aged them: it put a vacancy (neutral, and +2) or a proton at each O, or a hydride beside each metal atom, relaxed, undid that and relaxed again, and kept forms that were over 0.04 eV lower with no O–O or metal–metal bond. A wider search can still find lower ones. A sputtered or ALD film isn't made so, and its structure may differ.", "known_errors": "A random sample of defects was repeated, across some tens of amorphous oxides of In or Sn with various other cations. At the same structures, 34 r²SCAN levels differed in VASP by 0.03 eV, and 70 formation energies by 0.05 (root mean squares; 2 and 4% of the gap). From each method's conduction edge, 136 levels lay on average 0.53 eV higher in r²SCAN than in the RPA with G₀W₀'s edge, and 0.38 higher in HSE06 (20 and 14% of G₀W₀'s gap). DD-PBE0's and HISS's differed from the RPA's by 2 and 4% of it (root mean squares), though their gaps are 19 and 23% wider. None of those was a one-electron level, or that of a hydroxyl's own search. The following tests are of the same methods in amorphous In–Ga–Zn oxides, and not in this film. At 34 sites r²SCAN's search was repeated with twice the effort and another seed. Of their 60 forms, 49 kept their energy within 0.05 eV. Seven came out lower, by up to 0.4 eV (about 30% of r²SCAN's gap), and four higher, by up to 0.75. Forms in five compositions were relaxed again in cells eight times as large, in r²SCAN at the lower cutoff and with no new search. Some bare vacancies then gave their electrons to the band, and fell by 0.4 to 1.5 eV (30% of r²SCAN's gap or more), so the small cell can hold forms that a film wouldn't. They were all three neutral ones whose filled level lay within 0.3 eV of the conduction edge, three of 13 from there to 0.7, and seven of nine at +1 within 0.6, but none of 13 deeper forms. With electrons kept at the defect, 39 levels moved by 0.05 eV (root mean square; 4% of that gap), and 81 formation energies by 0.06, but 20 others, in which more than five atoms move over 0.5 Å, by 0.18 (15%). Where the ionised vacancy barely stays at its site, how far it settles depends on the search. ", "lab_check": "Nothing that this method gives for defects in this film has been checked against measurements. Against six measured amorphous oxides with Sn or Mg, HSE06's gaps were on average 31% too narrow, and HISS's and DD-PBE0's 12 and 15% off (root mean squares). What follows is of the same method in oxides of In, Ga and Zn alone. We found no measured thermodynamic level or formation energy of this defect in an amorphous film, so those and their trends with composition are unchecked. In crystalline ZnO, each method makes the vacancy deep, with no stable +1 charge, as is observed. Its filled level's depth there was 32% (1.0 eV) less than its absorption peak's energy in HSE06, which misses our bar of 0.8 eV, and 9 to 11% less in DD-PBE0 and HISS. With no bar set, 53 neutral vacancies' filled levels in amorphous InGaZnO₄ were compared with the mean optical depths of states in two sorts of transistor, which were put down to vacancies only by comparison with DFT. On average HSE06's were 17 and 31% too shallow, DD-PBE0's 36 and 13% too deep, and HISS's within 15%. HSE06's gap of amorphous InGaZnO₄ is 21% under measured ones, and DD-PBE0's and HISS's are 8 to 9% over.", "cell": {"atoms": "Sn22 Zn44 O88", "side_Å": 12.39, "film's_density_g/cm³": 5.98}, "site": "cell 2, site 81 (Sn2Zn2), an O that was chosen at random, apart from its cell's others", "that_O_in_the_perfect_film": {"its_metals_(and_how_many_O_each_has)": "Zn at 1.99 Å (4 O), Sn at 2.08 Å (6 O), Sn at 2.17 Å (6 O), Zn at 2.36 Å (5 O)", "Bader_charge_e": -1.29, "electron's_potential_energy_over_the_mean_at_O_eV": -0.0, "atoms_within_3.5_Å_xyz": "O 0.00 0.00 0.00; Zn -0.17 -1.71 1.00; Sn -1.73 1.13 0.24; Sn 1.01 0.16 -1.91; Zn 2.07 -0.05 1.12; O 2.60 0.22 -0.69; O -1.66 1.33 -1.72; O -1.30 1.27 2.19; O 1.07 -1.93 -1.96; O 1.02 2.21 -1.72; O 1.88 -2.11 1.09; O -3.01 -0.56 0.40; O -1.07 -3.03 -0.09; O -1.30 3.19 0.20; O 1.74 -0.25 3.01"}, "cell's_gap_eV": {"r²SCAN": 1.32, "HSE06": 2.46, "DD-PBE0": 3.35, "HISS": 3.39, "HSE06, relaxed": 2.54}, "calculated_static_permittivity_in_the_correction": 14.5, "charges": [{"charge": "+2", "starting_structures": "28, of which 2 went to another place or bonding", "has_settled_at_another_O_site": {"its_metals_(and_how_many_O_each_has)": "Zn at 1.90 Å (3 O), Zn at 2.06 Å (5 O), Sn at 2.07 Å (6 O), Zn at 2.12 Å (5 O)", "Bader_charge_e": -1.26, "electron's_potential_energy_over_the_mean_at_O_eV": 0.23}, "from_the_chosen_site_Å": 5.31, "film's_change": {"furthest_move": "O by 2.53 Å", "move_over_0.5_Å": "4 O and 6 Zn", "bonds_broken": "2 Sn–O and 7 Zn–O", "bonds_made": "3 Sn–O and 7 Zn–O"}, "atoms_within_3.5_Å_xyz": "O 1.35 -1.50 0.54; O 0.22 2.24 0.14; Zn -1.56 1.62 -0.30; Zn 1.12 0.40 -1.97; Sn 1.51 1.22 1.27; O -1.86 0.37 1.41; Zn -1.98 -1.30 0.16; O -0.69 1.29 -2.10; O 2.44 0.88 -0.60; O -0.84 -2.78 -0.87; Sn 1.24 -2.83 -0.90; O 1.36 -1.58 -2.52; O 0.01 -1.24 3.04; O 0.32 1.66 2.91; O -2.73 -0.50 -1.91", "formation_energy_eV": {"r²SCAN": 2.12, "HSE06": 2.37, "DD-PBE0": 3.18, "HISS": 3.51, "HSE06, relaxed": 2.47}, "of_which_the_images'_correction_in_r²SCAN_eV": 0.3, "a_lower_form_one_hop_away": {"hop": "the vacancy moves", "barrier_in_r²SCAN_eV": 0.46, "formation_energy_eV": {"r²SCAN": 1.23, "HSE06": 1.31, "DD-PBE0": 2.08, "HISS": 2.19, "HSE06, relaxed": 1.41}}, "formation_energy_at_the_chosen_site,_before_it_settles_eV": {"r²SCAN": 2.92, "HSE06": 3.12, "DD-PBE0": 3.92, "HISS": 4.23, "HSE06, relaxed": 3.21}}, {"charge": "+1", "starting_structures": "3, of which 3 gave electrons to the conduction band", "no_form": "r²SCAN found none here, and the hybrids weren't tried."}, {"charge": "0", "starting_structures": "37, of which 9 gave electrons to the conduction band", "trapped_electrons": {"of_the_highest_filled_level": "Sn with 4 O has 20% (and gains 0.88 e), Zn with 3 O has 13% (and gains 0.29 e)", "closest_of_those_metals": "Sn–Zn at 2.73 Å, against 3.33 in the perfect film"}, "film's_change": {"furthest_move": "O by 0.85 Å", "move_over_0.5_Å": "1 O and 1 Sn", "bonds_broken": "1 Sn–O", "bonds_made": "2 Sn–O and 1 Zn–O"}, "atoms_within_3.5_Å_xyz": "Sn -1.31 0.70 0.42; Zn -0.18 -1.69 1.09; O -1.00 0.78 -1.66; Zn 2.11 -0.09 1.14; Sn 1.03 0.23 -2.16; O 2.43 0.15 -0.70; O 0.94 -1.85 -1.92; O 1.83 -2.11 1.10; O -1.50 1.41 2.29; O 1.13 2.26 -1.77; O -3.07 -0.50 0.27; O -1.06 -3.00 -0.04; O -1.25 2.97 0.11; O 1.70 -0.24 3.00", "trapped_electrons'_Kohn–Sham_level_eV": {"r²SCAN": -0.83, "HSE06": -1.53, "DD-PBE0": -2.34, "HISS": -2.13, "HSE06, relaxed": -1.6}, "formation_energy_eV": {"r²SCAN": 3.78, "HSE06": 3.58, "DD-PBE0": 3.63, "HISS": 3.99, "HSE06, relaxed": 3.6}}], "level_(+2/0)_from_the_conduction_edge_eV": {"r²SCAN": 0.83, "HSE06": 0.6, "DD-PBE0": 0.23, "HISS": 0.24, "HSE06, relaxed": 0.56}, "that_level_with_the_lower_forms_one_hop_away_eV": {"r²SCAN": 1.28, "HSE06": 1.14, "DD-PBE0": 0.78, "HISS": 0.9, "HSE06, relaxed": 1.1}, "stable_charge_at_the_conduction_edge,_before_any_hop": {"r²SCAN": "+2", "HSE06": "+2", "DD-PBE0": "+2", "HISS": "+2", "HSE06, relaxed": "+2"}, "those_methods_agree_on_it": true, "levels_with_every_charge_at_the_chosen_site_eV": {"(+2/0)": {"r²SCAN": 0.43, "HSE06": 0.23, "DD-PBE0": -0.14, "HISS": -0.12, "HSE06, relaxed": 0.19}}, "notes": ["At charge 0, r²SCAN's search found a way under 0.2 eV high on which it gives electrons to the conduction band."], "note_on_the_runs": "A run of rough relaxations has up to four, with the time of all and the steps of the longest.", "run_times": ["rough r²SCAN relaxations of a search, in our DFT code, 36 runs (153 to 154 atoms): 106 to 2,029 s each on 4 vCPUs (AMD EPYC, AMD EPYC 9755, Intel Xeon).", "relaxations with a learned potential, and not DFT, 2 runs (153 atoms): 5 to 6 s each on one shared H100.", "r²SCAN relaxation and single point, in our DFT code, 5 runs (153 to 154 atoms): 159 to 316 s each on 8 vCPUs (AMD EPYC, Intel Xeon).", "single points in HSE06, DD-PBE0, HISS, with the search for lower states, in our DFT code, 4 runs (153 to 154 atoms): 35 to 43 s each on one H100.", "HSE06 relaxation and single point, in our DFT code, 4 runs (153 to 154 atoms): 19 to 22 s each on one H100.", "the molecule O₂ in each method, in our DFT code (2 atoms): 188 s on 8 vCPUs (Intel Xeon).", "r²SCAN force constants by finite differences, in our DFT code (154 atoms): 192 s on 8 vCPUs (AMD EPYC 9755).", "single points in r²SCAN, HSE06, DD-PBE0, HISS, with the search for lower states, in our DFT code (154 atoms): 101 s on one H100.", "single points in HSE06, with the search for lower states, in our DFT code (154 atoms): 34 s on one H100."]}